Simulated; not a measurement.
{"formula": "FeIr2Al4", "space_group": "R-3m", "property": "magnetic moments under pressure", "method": {"name": "r²SCAN, from cells of slightly less and more volume with the shape and atoms relaxed, at 0 K", "program": "dft", "known_error": "In our tests of r²SCAN on three strongly magnetic metals, the net moment's fall with pressure was within 12% of the measured one in two of them, but three times too small in YFe₂, and in 29 crystals whose d ln m/d ln V was 1 or more, another meta-GGA found no magnetic order in half, and typically differed by a factor of two in the rest."}, "notes": ["The values leave out spin–orbit coupling.", "The remaining notes are on the crystal's structure and ground state.", "r²SCAN puts the magnetic metals Cr, Fe and Co too low in energy beside many of their compounds, so one that has been made can seem unstable, most of all where that element is among its competing phases.", "r²SCAN can give a metal moments that are too large, or that the real one lacks, and can choose the wrong order."], "caution": "Some of these results are doubtful; see the notes after them.", "values": {"log_moment_slope_with_log_volume": 1.07, "hydrostatic_bulk_modulus_GPa": 172}, "structure": {"cell": {"a": 4.229, "c": 19.833}, "sites": [["Fe", "3a", 0, 0, 0], ["Ir", "6c", 0, 0, 0.2565], ["Al", "6c", 0, 0, 0.1298], ["Al", "6c", 0, 0, 0.3878]], "relaxed_in": "r²SCAN", "starting_structure": "a calculated one from the Alexandria database"}, "ground_state": {"method": "r²SCAN", "program": "dft", "energy_above_hull_meV_per_atom": 23, "magnetic_order": "ferromagnetic"}, "notes_on_the_results": {"notes": ["With 2% less and more volume (steps of 0.02 in ln V), and the shape and atoms relaxed, in the same magnetic order, the pressure changes by +3.59 and −3.29 GPa, which is a bulk modulus of 172 GPa. Each 1% of volume changes a by 0.31% and c by 0.38%.", "The integral of the spin density's size, which is 0.45 μB per atom, changes by −2.16% when squeezed and by +2.13% when stretched, so d ln m/d ln V is 1.07. The net moment changes by −0.039 and +0.039 μB per formula unit.", "Its elastic constants didn't settle whether the structure is mechanically stable, and these results are for it with its symmetry kept."]}, "run_times": {"this_property": ["r²SCAN relaxation in a fixed cell, 5 runs (7 atoms, 864 k-points, spin-polarised): from 6 s (1 step) to 21 s (4 steps) on 16 vCPUs, summing to 57 s."]}}